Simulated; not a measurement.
{"formula": "MgGa2", "space_group": "P6_3/mmc", "property": "plasma frequency and Fermi velocity", "method": {"name": "r²SCAN", "program": "The DFT code and BoltzTraP2 26.3.1", "known_error": "In our tests on 28 metals, its plasma frequencies missed the measured ones by 13% in the median and were mostly too high, most of all in the magnets Fe and FeSn, at 1.7 and 2.6 times the measured."}, "notes": ["BoltzTraP2 interpolated the bands from 364 irreducible k-points. The sums over the Fermi surface are at 300 K, without spin–orbit coupling. The plasma frequency is Drude's, unscreened. All electrons are taken to have one mean free path λ, which isn't calculated. Correlations that make electrons heavier are left out."], "values": {"plasma_frequency_eV": 5.01, "rms_fermi_velocity_1e5_m_per_s": 8.71, "resistivity_times_mean_free_path_1e-16_ohm_m2": 17.7, "lowest_plasma_frequency_eV": 4.29, "highest_plasma_frequency_eV": 5.33, "resistivity_times_mean_free_path_along_best_axis_1e-16_ohm_m2": 15.7, "resistivity_times_mean_free_path_along_worst_axis_1e-16_ohm_m2": 23.9}, "structure": {"cell": {"a": 4.282, "c": 6.938}, "sites": [["Mg", "2b", 0, 0, 0.25], ["Ga", "4f", "1/3", "2/3", 0.0533]], "relaxed_in": "r²SCAN", "starting_structure": "a measured one from the Crystallography Open Database"}, "ground_state": {"method": "r²SCAN", "program": "dft", "energy_above_hull_meV_per_atom": 0, "magnetic_order": "none"}, "notes_on_the_results": {"notes": ["The plasma frequency is 5.33 eV in the ab plane and 4.29 along c, with a root mean square of 5.01.", "The resistivity times λ is 15.7 × 10⁻¹⁶ Ω m² in the ab plane and 23.9 along c, with a harmonic mean of 17.7."]}, "run_times": {"this_property": ["r²SCAN single point with band energies, 4 runs (6 atoms, 486 k-points): from 7 s (bands at 64 k-points) to 15 s (bands at 320 k-points) on 4 vCPUs (AMD EPYC), summing to 45 s.", "r²SCAN single point with band energies (6 atoms, 486 k-points, bands at 364 k-points): 7 s on 16 vCPUs (Intel Xeon).", "BoltzTraP2, band interpolation and Boltzmann transport, 3 runs (6 atoms, 6 bands): from 12 s (162 irreducible k-points) to 23 s (364 irreducible k-points) on 4 vCPUs (AMD EPYC), summing to 49 s.", "Together these used 8.1 vCPU-minutes."]}}